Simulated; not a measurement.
{"formula": "CoNi", "space_group": "I4_1/amd", "property": "optical response and colour of a metal", "method": {"name": "r²SCAN", "program": "dft", "known_error": "In our tests on 21 metals, its reflectance near 633 nm missed the measured one by 4 percentage points in the median, but by 19 to 28 in copper, TiN and AuAl₂, and in an earlier test by 38 in VN."}, "notes": ["The spectrum is that of independent particles, without local fields or spin–orbit coupling. The free electrons' damping isn't calculated, but taken as 0.1 eV. The transitions between bands are smeared by 0.1 eV, and their lifetimes, which would smooth peaks and dips, are left out.", "A reflectance is a flat surface's at normal incidence, and the colour is that of its mirror reflection in daylight. They and ε are means over polarisations. The film is free-standing and has that mean ε, and the sunlight is AM1.5G. The sphere is far smaller than the wavelength, and a value for a range is a mean over photon energy.", "These are the figures of the magnetic order that is given, and can change much with that order. The plasma energy and colour can be far off if the moments are false.", "The lowest plasmon is taken as the first energy at which ε₁ rises through zero with an ε₂ under 2, or under 5 if that zero is sharp. The strongest peak of energy loss can lie far higher. Over 8 eV ε₁ often grazes zero, so the plasmon can be many eV wide, and another zero could have counted. Its energy hasn't been tested against measurement.", "The remaining notes are on the crystal's structure and ground state.", "r²SCAN puts the magnetic metals Cr, Fe and Co too low in energy beside many of their compounds, so one that has been made can seem unstable, most of all where that element is among its competing phases.", "r²SCAN can give a metal moments that are too large, or that the real one lacks, and can choose the wrong order."], "values": {"unscreened_plasma_energy_of_free_electrons_eV": 7.13, "polarisation_of_plasmon_and_onset": "none, as they are those of the mean ε", "lowest_plasmon_eV": 11.85, "interband_onset_eV": null, "reflectance_percent": {"450 nm": 65, "550 nm": 64, "633 nm": 64, "650 nm": 65}, "permittivity_at_633_nm": {"ε1": -8.7, "ε2": 24}, "interband_ε2": {"0.5 eV": 48, "0.75 eV": 32, "1 eV": 36, "1.25 eV": 30, "1.5 eV": 27, "2 eV": 23, "3 eV": 15, "5 eV": 3.9}, "plasmonic_quality_−ε1/ε2_at_633_nm": 0.36, "colour_CIELAB": {"L*": 84, "a*": 0, "b*": -1, "C*": 1}, "sunlight_absorbed_by_an_opaque_piece_percent": 29, "daylight_through_a_10_nm_film_percent": 17, "width_of_hyperbolic_range_eV": 0.0, "absorption_of_a_small_sphere_in_water_um2_per_um3": {"400 to 700 nm": 12, "700 to 1350 nm": 3.8}, "mean_interband_ε2_from_800_to_2500_nm": 33}, "structure": {"origin_choice": 2, "cell": {"a": 3.559, "c": 6.71}, "sites": [["Co", "4a", 0, 0.75, 0.125], ["Ni", "4b", 0, 0.25, 0.375]], "relaxed_in": "r²SCAN", "starting_structure": "a calculated one from the Alexandria database"}, "ground_state": {"method": "r²SCAN", "program": "dft", "energy_above_hull_meV_per_atom": 17, "magnetic_order": "ferromagnetic"}, "notes_on_the_results": {"notes": ["The free electrons' plasma energy is 7.13 eV (7.1 across c and 7.2 along c). The mean ε₁ first rises through zero at 6.20 eV, but with an ε₂ of 4.1 that is too damped to count as a plasmon. With such a loss a zero counts only if its width is under a fifth of its energy, and this one's width is 2.28 eV. The lowest zero that is sharp, or has little loss, is the plasmon at 11.85 eV.", "Up to 8 eV, the mean ε₂ of the transitions between bands has a local peak of 6.5 at 6.8 eV. It is already over 1 at 0.3 eV, the lowest energy that is looked at, so no onset is given. A clear window, in which it stays under 1 just above the plasmon, is looked for only where the plasmon lies under 5 eV.", "The absorption of a small sphere of it in water has no strong, clear peak between 0.5 and 5 eV, but rises to 134 μm² per μm³ by 5 eV. The sphere's plasmon needs ε₁ near −3.5 and a small ε₂.", "From 6.12 eV to 6.24 eV, ε₁ is negative for one polarisation and positive for another, and that is the widest of several such stretches. But to count as hyperbolic it has to be larger in size than ε₂ in both, and no such range is 0.05 eV wide. Within that stretch it comes nearest at 6.18 eV, where ε is −0.23 + 4.0i across c and 0.25 + 4.3i along c.", "The remaining notes are on the crystal's structure and ground state.", "The crystal lies 17 meV per atom above another structure of this formula, one from our own calculations in space group Pmma."]}, "run_times": {"this_property": ["r²SCAN single point with independent-particle optics (4 atoms, 5,488 k-points, 74 bands, k·p interpolation between the k-points, spin-polarised): 4.9 min on 4 vCPUs (Intel Xeon)."]}}